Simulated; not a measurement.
{"property": "capture of carriers at a defect's level", "host": "bixbyite In₂O₃", "formula": "In2O3", "space_group": "Ia-3", "defect": "Zr on a site of In next to a vacancy of O", "symbol": "Zr_In–v_O", "level": "(+3/+2)", "lies_on": "site 2 of In's 2 kinds (6 O at a mean 2.19 Å in the crystal)", "series": ["Capture at the levels of Zr_In–v_O in bixbyite In₂O₃", "Capture at the (+3/+2) level of Zr_In in bixbyite In₂O₃, alone and with a neighbouring defect", "Capture at the (+3/+2) level of v_O in bixbyite In₂O₃, alone and with a neighbouring defect"], "method": "Every value is calculated by DFT, and not measured, in our plane-wave PAW DFT code. Each is under its method's name: the screened hybrid HSE06; DD-r²SCAN, which is r²SCAN with a share of 1/ε∞ = 0.232 of unscreened exact exchange; the middle-range hybrid HISS; or plain r²SCAN, whose gap is too narrow. The cell has 160 sites, on r²SCAN's lattice, with one mean-value k-point and smooth cutoffs centred on 510 eV (HSE06 and HISS) and 540 eV (DD-r²SCAN and r²SCAN). Each charge's start came from a search of many sites, shapes and spins in r²SCAN and HSE06, on an earlier build. HSE06 relaxed those starts. To find two states that a downhill path joins, one charge's structure is then given the other charge and relaxed. Each method relaxed both states at those spins, and followed each along the line through the minima, with closed shells kept unpolarised. Lower electronic states were searched for at both minima's structures, and not at the other points. The points take a looser SCF tolerance than the default, which moved a test's energy by under 0.2 meV. Where the carrier leaves its orbital on the defect, the difference of the two curves is extended as a straight line. Levels have Kumagai and Oba's correction (Phys. Rev. B 89, 195205), and count from that method's own band edges. The ions beyond the cell are added, as a second vibration that a point charge displaces, to the relaxation energies, Huang–Rhys factors, light, barriers and cross-sections. Cross-sections follow Alkauskas, Yan and Van de Walle (Phys. Rev. B 90, 075202), on each method's anharmonic curves. All take HSE06's electron–phonon coupling with the bands within 26 meV of the edge, uncorrected for the cell's charge, and a point charge's Sommerfeld factor at HSE06's harmonic mean mass. That analysis is by our own code. There is no spin–orbit coupling, dispersion term, vibrational entropy or narrowing of the gap by vibrations.", "lab_check": {"result": "This kind missed most of the marks that were set before it was compared with measurements. Only its levels passed. The figures are HSE06's, mostly for Si, Ge and GaN, and no gate oxide or silicon nitride was checked.", "levels": "Passed in HSE06 and DD-r²SCAN, and missed in the other two. 55 of 57 were found, and missed by 0.13 eV on average (10% of the gap), and by up to 0.67. DD-r²SCAN's missed by 0.13, HISS's by 0.18 and r²SCAN's by 0.28. Differences within a host missed by 0.14 eV, which is 90% of their mean size, though those over 0.2 eV had the right sign in 93% of pairs. The only three in oxides (Ga₂O₃ and ZnO) were all about 0.4 eV too shallow (34 to 71% of their depth). HSE06's gaps of GaN and AlN are 8% too narrow, and the other hybrids' 5 to 16% too wide. Oxides' gaps may be further off.", "relaxation_energies": "Missed. 20 were too large by 0.17 eV on average (53% of the measured mean), as an offset and not a factor, and the other hybrids' were larger still. In GaN about 0.07 eV of that comes from how the measured ones are defined. Changes within a host were good to 28%, and those over 0.1 eV had the right sign in 96% of pairs. Ten phonon energies were 37% too low, largely as they leave out the ions beyond the cell.", "light": "Missed. All 16 energies were too low, by 0.45 eV on average (17%; DD-r²SCAN's missed by 12% and HISS's by 11%) and by up to 1.3 in ZnO, though changes over 0.2 eV within a host all had the right sign. Ten widths in GaN were within 11% on average, but their order was unreliable.", "cross_sections": "Missed badly. 30 of 44 got a value. The 16 that release under three times their relaxation energy were off by a median factor of 10, and by up to 10⁵. The other 14 were off by a median factor of about 6,000, and by up to 10¹⁰ or more, nearly all too low, as were all 7 at attractive centres.", "barriers": "Missed. The cross-sections' own had a value for only 11, which missed by 0.02 eV on average, or as much as their size. Of the 16 classical barriers on the curves, 8 were under 0.1 eV, and the rest were 0.12 to 2.3 eV. So a high barrier or a small cross-section here doesn't show that the real capture is slow."}, "known_error": "A random sample, of 69 levels of 25 defects, was repeated in HSE06 in a cell about twice as large, at one k-point. In gaps over 2 eV the levels moved by 0.3% of the gap on average, the relaxation energies by 1.5% of their mean and the barriers by 5% of theirs. In narrower gaps those were 1.3%, 7% and 27%, the last mostly in a few cases. Cross-sections typically moved under twofold, but at worst by over 10⁵ (in Ge). By the later, fuller set of those repeats, about one in nine distances between the minima, and one in seven Huang–Rhys factors, moved by 10% or more. Searching 26 crossings in all coordinates changed their barriers by about 20% of their mean, and lowered 5 by over 0.1 eV. In a small cell, VASP's HSE06 repeated 172 sums of the two relaxation energies to 0.3% of their mean in the wider gaps, and to 0.5% in the narrower. In one more it ended in another electronic state, and was 55% higher. A barrier that rests on an extended curve is rough. Searching 61 defects again, with three times the random moves, found a lower state at 7 of their 183 stable charges (4%).", "definitions": "Q is the mass-weighted distance along the straight line from the higher charge's minimum (x = 0) to the lower's (x = 1). A charge's relaxation energy is its energy at the other's structure above its own minimum. Its phonon energy is from the cell's curvature along Q about that minimum, and its Huang–Rhys factor counts the phonons in its relaxation. A barrier on the curves is the least classical energy at which the two states meet, with the carrier at its band's edge. Tunnelling or a crossing off the line can make a real activation energy far lower, and a repulsive centre's field adds to it. Marcus's is (released − λ)²/4λ, for the mean relaxation energy λ, where the two are within twofold. A capture is inverted if it releases more than the final charge's relaxation energy. Light's energies are vertical ones, between the level and that band's edge. They're given where they lie in the gap and both charges keep the carrier on the defect, and don't show that it glows. A width is at half height, for a Gaussian. It takes one vibration along the line for all those in the cell, and so is narrower than they would give wherever soft and stiff ones both take part. A cross-section is for direct capture by many phonons alone, into one final structure, and is the coefficient over √(3kT/m), with the density-of-states mass. It leaves out capture through excited or hydrogen-like states, other vibrations, Auger capture and light, so a real one can be far larger. The carrier is taken to be in its band, though many oxides trap holes by themselves. A host's atom between the sites, with an empty site beside it, has sometimes just swung aside by about 1 Å, with its bonds whole. A small v is a vacancy.", "notes_with_values_in_HSE06_unless_they_name_another_method": ["In this host HSE06 traps a hole with no defect, about 0.12 eV from its band's edge. So a defect binds one only by as much as its level is deeper than that."], "band_gap_eV": {"HSE06": 2.6, "DD-r²SCAN": 3.52, "HISS": 3.55, "r²SCAN": 1.67}, "level_above_valence_band_eV": {"HSE06": 2.33, "DD-r²SCAN": 2.82, "HISS": 2.99, "r²SCAN": 1.48}, "distance_between_the_minima_u½Å": {"HSE06": 2.87, "DD-r²SCAN": 3.26, "HISS": 3.34, "r²SCAN": 2.62}, "longest_move_of_an_atom_Å": {"HSE06": 0.17, "DD-r²SCAN": 0.2, "HISS": 0.22, "r²SCAN": 0.14}, "part_of_each_relaxation_energy_from_ions_beyond_the_cell_eV": 0.22, "states": [{"charge": 3, "net_spin_μB": 0, "structure_in_HSE06": "One Zr lies on a 6-fold site of In, with 5 O at 1.94 to 2.17 Å. A 4-fold site of O is empty, 2.40 Å from the Zr.", "relaxation_energy_eV": {"HSE06": 0.71, "DD-r²SCAN": 0.9, "HISS": 0.98, "r²SCAN": 0.59}, "phonon_energy_meV": {"HSE06": 22, "DD-r²SCAN": 23, "HISS": 24, "r²SCAN": 21}, "Huang_Rhys_factor": {"HSE06": 25.0, "DD-r²SCAN": 33.0, "HISS": 35.0, "r²SCAN": 21.0}}, {"charge": 2, "net_spin_μB": 1, "structure_in_HSE06": "One Zr lies on a 6-fold site of In, with 5 O at 1.96 to 2.17 Å. A 4-fold site of O is empty, 2.37 Å from the Zr.", "relaxation_is_a_rough_one_from_an_extended_curve_in": "HSE06, DD-r²SCAN, HISS and r²SCAN", "relaxation_energy_eV": {"HSE06": 0.57, "DD-r²SCAN": 0.8, "HISS": 0.88, "r²SCAN": 0.48}, "phonon_energy_meV": {"HSE06": 16, "DD-r²SCAN": 20, "HISS": 21, "r²SCAN": 14}, "Huang_Rhys_factor": {"HSE06": 26.0, "DD-r²SCAN": 32.0, "HISS": 34.0, "r²SCAN": 22.0}}], "electron_capture": {"reaction": "Zr_In–v_O(+3) + e⁻ → Zr_In–v_O(+2)", "centre": "attractive", "energy_released_eV": {"HSE06": 0.28, "DD-r²SCAN": 0.7, "HISS": 0.56, "r²SCAN": 0.19}, "barrier_rests_on_an_extended_curve_in": "HSE06, DD-r²SCAN, HISS and r²SCAN", "barrier_on_the_curves_eV": {"HSE06": 0.04, "DD-r²SCAN": 0.0, "HISS": 0.03, "r²SCAN": 0.04}, "Marcus's_barrier_eV": {"HSE06": 0.05, "DD-r²SCAN": 0.01, "HISS": 0.04, "r²SCAN": 0.06}, "absorbed_light_that_frees_the_carrier_eV": {"HSE06": 0.99, "DD-r²SCAN": 1.6, "HISS": 1.54, "r²SCAN": 0.77}, "no_cross_section": "No usable electron–phonon coupling was obtained."}, "hole_capture": {"reaction": "Zr_In–v_O(+2) + h⁺ → Zr_In–v_O(+3)", "centre": "repulsive", "energy_released_eV": {"HSE06": 2.33, "DD-r²SCAN": 2.82, "HISS": 2.99, "r²SCAN": 1.48}, "Marcus's_barrier_eV": {"HSE06": 1.11, "DD-r²SCAN": 1.14, "HISS": 1.13, "r²SCAN": 0.42}, "emitted_light_eV": {"HSE06": 1.62, "DD-r²SCAN": 1.92, "HISS": 2.0, "r²SCAN": 0.89}, "its_width_at_0_K_eV": {"HSE06": 0.42, "DD-r²SCAN": 0.43, "HISS": 0.45, "r²SCAN": 0.39}, "doubts_on_the_cross_section": "In HSE06 the capture releases over three times its relaxation energy, where one vibration gives far too little, and other routes usually take over. The coupling along the line is very weak, as it is where symmetry forbids it, so other vibrations, or a band just past the edge, may carry the capture. A point charge overstates the repulsion of so heavy or weakly screened a carrier.", "direct_multiphonon_cross_section_at_300_K_cm²": {"HSE06": "under 1e-24", "DD-r²SCAN": "under 1e-24", "HISS": "under 1e-24", "r²SCAN": "under 1e-24"}, "in_HSE06": {"coupling_eV_per_u½Å": 0.0016, "coupling_taken_at": "Zr_In–v_O(+2)", "Sommerfeld_factor_at_300_K": 2.3e-10}}, "agreement_between_methods": {"the_level_lies": {"in the gap's upper half": "HSE06, DD-r²SCAN, HISS and r²SCAN"}, "the_lower_barrier_on_the_curves_is": {"the electron's": "HSE06, DD-r²SCAN, HISS and r²SCAN"}, "the_electron's_capture_is": {"not inverted": "HSE06, DD-r²SCAN, HISS and r²SCAN"}, "the_hole's_capture_is": {"inverted": "HSE06, DD-r²SCAN, HISS and r²SCAN"}, "range_of_λ_among_the_hybrids_as_percent_of_its_mean": 36}, "atoms_in_HSE06": {"orbital_that_takes_the_carrier": "By Löwdin's projections at x = 0.75 and one k-point, which can make like atoms differ, it has 12% on In1 (mostly p), 9% on In2 (mostly p) and 6% on In3 (mostly p), and 19% on the half of the atoms that is furthest from the defect.", "bonds_and_near_distances_that_change_most_Å_from_+3_to_+2": ["In2–In1 4.230 → 3.978", "In3–In1 4.296 → 4.080", "In2–In3 3.723 → 3.580", "In4–O2 2.510 → 2.368", "In7–O7 2.425 → 2.302", "In6–O2 2.346 → 2.272", "In1–O2 2.139 → 2.211", "In1–O8 2.106 → 2.158", "O4–In5 2.324 → 2.275"], "shortest_distances_between_a_vacancy's_neighbours_Å": ["In–Zr 3.62 → 3.54 (3.36 in the perfect crystal)", "In–Zr 3.69 → 3.56 (3.37 in the perfect crystal)", "In–In 3.72 → 3.58 (3.36 in the perfect crystal)", "In–Zr 3.71 → 3.63 (3.37 in the perfect crystal)", "In–In 4.23 → 3.98 (3.84 in the perfect crystal)", "In–In 4.30 → 4.08 (3.86 in the perfect crystal)"], "columns": "atom | place at x = 0, in Å from the defect's middle | move to x = 1, in Å | moments at x = 0 and 1, in μB | Bader charges likewise", "nearest_atoms": ["Zr1 | 0.68 -0.77 0.62 | -0.03 0.02 0.01 | 0.00 0.08 | 2.65 2.63", "O1 | 2.12 -1.61 1.62 | -0.02 0.01 0.00 | 0.00 0.00 | -1.32 -1.32", "O2 | -0.17 0.69 1.74 | 0.01 -0.05 0.16 | 0.00 0.04 | -1.33 -1.34", "O3 | 1.88 0.35 -0.58 | 0.04 -0.02 0.04 | 0.00 0.02 | -1.35 -1.36", "O4 | -0.19 -1.80 -0.93 | 0.02 -0.04 0.02 | 0.00 0.02 | -1.33 -1.34", "O5 | -0.62 -2.08 1.77 | 0.00 -0.02 0.00 | 0.00 0.00 | -1.35 -1.35", "In1 | -1.73 1.99 1.06 | 0.04 -0.07 -0.11 | 0.00 0.16 | 1.91 1.71", "In2 | -1.70 -0.80 -2.11 | 0.00 0.09 0.09 | 0.00 0.12 | 1.92 1.78", "In3 | 1.10 1.65 -2.15 | -0.08 -0.03 0.07 | 0.00 0.08 | 1.93 1.85", "O6 | -0.27 0.33 -3.20 | -0.01 0.00 -0.06 | 0.00 0.03 | -1.29 -1.30", "O7 | -2.48 2.85 -0.64 | -0.08 0.09 -0.01 | 0.00 0.04 | -1.31 -1.31", "In4 | -1.71 -0.73 3.12 | 0.03 0.03 0.01 | 0.00 0.01 | 1.97 1.97", "In5 | 0.92 -3.55 -1.98 | -0.01 0.01 0.01 | 0.00 0.01 | 1.97 1.97", "In6 | 0.92 2.27 3.10 | -0.01 -0.02 0.00 | 0.00 0.01 | 1.97 1.97", "O8 | -3.11 3.12 2.18 | 0.04 -0.04 -0.04 | 0.00 0.00 | -1.31 -1.31", "In7 | -3.85 4.44 0.58 | 0.01 -0.02 -0.01 | 0.00 0.01 | 1.97 1.97"]}, "curves_in_HSE06": {"columns": "x | Q in u½Å | the cell's energy in eV above its own minimum, of Zr_In–v_O(+3) | of Zr_In–v_O(+2). Brackets mark a point that the curve leaves out, as one charge's electrons are changing their state there or before it, and a dash one that wasn't obtained.", "points": ["-2.37 | -6.82 | 2.600 | (2.750)", "-1.73 | -4.98 | 1.397 | (1.561)", "-1.13 | -3.24 | 0.596 | (0.763)", "-0.54 | -1.54 | 0.137 | (0.291)", "0.00 | 0.00 | 0.000 | (0.095)", "0.25 | 0.72 | 0.030 | (0.058)", "0.50 | 1.44 | 0.121 | (0.034)", "0.75 | 2.16 | 0.274 | 0.011", "1.00 | 2.87 | 0.489 | 0.000", "1.95 | 5.60 | 1.877 | 0.338", "2.23 | 6.41 | 2.457 | 0.611", "2.78 | 7.98 | 3.792 | 1.409", "3.34 | 9.59 | (5.391) | 2.604"]}, "host_crystal": {"primitive_cell_Å": ["5.0785 5.0785 5.0785", "5.0785 -5.0785 -5.0785", "-5.0785 5.0785 -5.0785"], "supercell_matrix": [[-1, 1, 0], [-1, -1, -2], [-1, -2, -1]], "nearest_image_Å": 14.4, "means_over_directions_in_r²SCAN": {"optical_permittivity": 4.31, "static_permittivity": 10.5, "mean_longitudinal_optical_phonon_meV": 70}, "masses_of_one_band_and_valley_in_HSE06": {"electron": {"density_of_states": 0.22, "harmonic_mean": 0.22}, "hole": {"density_of_states": 5.0, "harmonic_mean": 4.4}}}, "notes_on_the_results": {"notes_with_values_in_HSE06_unless_they_name_another_method": ["In the search for starts this pair at +3 and +2 lay above its separated parts at every Fermi level, so there it isn't bound, and would last only while they can't move."]}, "run_times": ["HSE06 relaxation and search for lower electronic states in our DFT code, 3 runs (159 atoms): 22 to 35 s each on one H100.", "HSE06 in our DFT code: both charges' relaxations, the points of both curves, and the searches for lower electronic states (159 atoms): 186 s on one H100.", "HSE06 relaxation of the perfect supercell, and band edges in the primitive cell, in our DFT code (160 atoms): 18 s on one H200.", "HSE06 electron–phonon couplings with the band edges in our DFT code (159 atoms): 158 s on one H100.", "DD-r²SCAN in our DFT code: both charges' relaxations, the points of both curves, and the searches for lower electronic states (159 atoms): 260 s on one H100.", "DD-r²SCAN relaxation of the perfect supercell, and band edges in the primitive cell, in our DFT code (160 atoms): 17 s on one H100.", "HISS in our DFT code: both charges' relaxations, the points of both curves, and the searches for lower electronic states (159 atoms): 251 s on one H100.", "HISS relaxation of the perfect supercell, and band edges in the primitive cell, in our DFT code (160 atoms): 38 s on one H200.", "r²SCAN in our DFT code: both charges' relaxations, the points of both curves, and the searches for lower electronic states (159 atoms): 884 s on 32 vCPUs (Intel Xeon 6975P-C).", "r²SCAN relaxation of the perfect supercell, and band edges in the primitive cell, in our DFT code (160 atoms): 28 s on 32 vCPUs (AMD EPYC)."]}